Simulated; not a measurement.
{"formula": "Zr3Co", "space_group": "Cmcm", "property": "orbital make-up of the electronic states", "method": {"name": "r²SCAN, with Löwdin's projections of the states", "program": "our DFT code", "known_error": "In our tests on 61 crystals, our DFT code and VASP agreed within 0.05 eV on a centre and 1 point on a share nine times in ten, but another choice of orbitals often changes a share by 10 to 60% of itself, and typically moves a centre by 0.1 eV, or by 0.3 for an early metal's d and 0.7 for a metal's p."}, "notes": ["Our DFT code projects the states on free atoms' orbitals, made orthogonal by Löwdin's method, and our own script averages over energy, so counts and shares are approximate.", "A shell's centre is the mean energy of the middle 80% of its filled states, over all its element's atoms, and its marks are the means around their 10% and 90% points. Its count includes its share of the bonds, so a formally empty shell has one too.", "Energies are from the Fermi level, and states are counted down to −12 eV, or −17 for Zr 4d. A shell may have gaps between its marks, so its centre is a mean and needn't be a level. Weight in a distant band can pull a mark far out, and the centre too.", "Densities of states are of both spins, and are converged to about 5%, except beside narrow peaks and in dips. Those at the Fermi level are averaged over about 0.1 eV, so beside a steep edge they take in its tail.", "The rest of the states lies in shells that aren't named, such as most elements' outer s, or in no orbital, as between the atoms. Most metals' empty p shells aren't projected on, so their neighbours' counts and shares take in part of that weight.", "The remaining notes are on the crystal's structure and ground state.", "r²SCAN puts the magnetic metals Cr, Fe and Co too low in energy beside many of their compounds, so one that has been made can seem unstable, most of all where that element is among its competing phases.", "r²SCAN can give a metal moments that are too large, or that the real one lacks, and can choose the wrong order."], "caution": "The crystal's structure or ground state is in some doubt; see the notes after the results.", "values": {"filled_shells": {"Zr 4d": {"electrons_per_atom": 3.1, "centre_eV": -1.63, "lower_mark_eV": -3.2, "upper_mark_eV": -0.3}, "Co 3d": {"electrons_per_atom": 7.8, "centre_eV": -2.18, "lower_mark_eV": -3.1, "upper_mark_eV": -1.1}}, "states_at_the_fermi_level_per_eV_per_atom": 0.98, "mean_states_per_eV_per_atom_in_ranges_from_the_fermi_level": {"−1.5 to 0 eV": 1.14, "−0.3 to 0 eV": 0.87, "0 to 0.3 eV": 1.12, "0 to 1.5 eV": 0.99}, "shares_at_the_fermi_level_percent": {"Zr 4d": 71, "Co 3d": 14, "the rest": 16}, "states_at_the_fermi_level_per_eV_per_atom_of_its_element": {"Zr 4d": 0.93, "Co 3d": 0.53}}, "structure": {"cell": {"a": 3.201, "b": 10.822, "c": 9.206}, "sites": [["Zr", "4c", 0, 0.0831, 0.25], ["Zr", "8f", 0, 0.3666, 0.0557], ["Co", "4c", 0, 0.7746, 0.25]], "relaxed_in": "r²SCAN", "starting_structure": "a measured one from the Crystallography Open Database"}, "ground_state": {"method": "r²SCAN", "program": "our DFT code", "energy_above_hull_meV_per_atom": 24, "magnetic_order": "antiferromagnetic"}, "notes_on_the_results": {"notes": ["Within 1.5 eV of the Fermi level the density of states, per eV and atom and averaged over about 0.1 eV, is highest (1.44) at the lower end of that range. Within 1.5 eV of the Fermi level it is lowest (0.80) at +0.65 eV.", "The remaining notes are on the crystal's structure and ground state.", "Learned potentials relaxed some other structures of this formula and put them higher, and DFT didn't calculate them, so one may still be lower."]}, "run_times": {"this_property": ["Our DFT code, r²SCAN single point with density of states, 2 runs (16 atoms, 176 k-points, 840-point k-mesh for the density of states, spin-polarised): 43 s to 2.1 min each on 16 vCPUs."]}}